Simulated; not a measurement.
{"formula": "Y2ZnTiO6", "space_group": "P2_1/c", "property": "orbital make-up of the electronic states", "method": {"name": "r²SCAN, with Löwdin's projections of the states", "program": "our DFT code", "known_error": "In our tests on 61 crystals, our DFT code and VASP agreed within 0.05 eV on a centre and 1 point on a share nine times in ten, but another choice of orbitals often changes a share by 10 to 60% of itself, and typically moves a centre by 0.1 eV, or by 0.3 for an early metal's d and 0.7 for a metal's p."}, "notes": ["Our DFT code projects the states on free atoms' orbitals, made orthogonal by Löwdin's method, and our own script averages over energy, so counts and shares are approximate.", "A shell's centre is the mean energy of the middle 80% of its filled states, over all its element's atoms, and its marks are the means around their 10% and 90% points. Its count includes its share of the bonds, so a formally empty shell has one too.", "What a shell has below the lowest energy that is counted, as in the 2s bands of N, O and F, is left out, so its count can be short.", "In our tests against measurement (in arXiv:1505.05245 and arXiv:2007.11150), r²SCAN put the d states of Zn and Cd 1.6 to 3.2 eV too high.", "Energies are from the valence-band top, and states are counted down to −12 eV, or −17 for Zn 3d. A shell may have gaps between its marks, so its centre is a mean and needn't be a level. Weight in a distant band can pull a mark far out, and the centre too.", "The shares of the highest filled and the lowest empty state are means over any states that are degenerate with them. Those within 0.3 eV can differ, since a flatter band nearby can outweigh that state.", "The rest of the states lies in shells that aren't named, such as most elements' outer s, or in no orbital, as between the atoms. Most metals' empty p shells aren't projected on, so their neighbours' counts and shares take in part of that weight.", "The d shell of Y is wide enough to take in part of the neighbours' states, so its weight in the filled states can be too high.", "The remaining notes are on the crystal's structure and ground state.", "In a wide-gap oxide of Ti, V, Nb, Ta, Mo or W, the gap in r²SCAN is typically 0 to 15% below the measured edge of absorption, by our tests."], "structure": {"cell": {"a": 5.293, "b": 5.632, "c": 9.241, "beta": 124.3}, "sites": [["Y", "4e", 0.2281, 0.0705, 0.7477], ["Zn", "2a", 0, 0, 0], ["Ti", "2d", 0.5, 0, 0.5], ["O", "4e", 0.1444, 0.1843, 0.4441], ["O", "4e", 0.256, 0.7053, 0.4364], ["O", "4e", 0.3753, 0.0446, 0.258]], "relaxed_in": "r²SCAN", "starting_structure": "a calculated one from the Open Quantum Materials Database"}, "values": {"filled_shells": {"Y 4d": {"electrons_per_atom": 1.2, "centre_eV": -2.8, "lower_mark_eV": -4.7, "upper_mark_eV": -1.1}, "Zn 3d": {"electrons_per_atom": 9.9, "centre_eV": -4.21, "lower_mark_eV": -4.9, "upper_mark_eV": -1.7}, "Ti 3d": {"electrons_per_atom": 2.0, "centre_eV": -3.09, "lower_mark_eV": -4.7, "upper_mark_eV": -1.4}, "O 2p": {"electrons_per_atom": 5.0, "centre_eV": -2.16, "lower_mark_eV": -4.4, "upper_mark_eV": -0.5}}, "shares_within_0.3_eV_of_the_valence_band_top_percent": {"O 2p": 81, "Zn 3d": 13, "Y 4d": 2, "Ti 3d": 1, "the rest": 3}, "shares_within_0.3_eV_of_the_conduction_band_bottom_percent": {"Ti 3d": 77, "O 2p": 13, "Y 4d": 6, "the rest": 4}, "shares_of_the_highest_filled_state_percent": {"O 2p": 81, "Zn 3d": 15, "Y 4d": 1, "the rest": 2}, "shares_of_the_lowest_empty_state_percent": {"Ti 3d": 73, "Y 4d": 13, "O 2p": 10, "the rest": 3}}, "ground_state": {"method": "r²SCAN", "program": "our DFT code", "energy_above_hull_meV_per_atom": 24, "magnetic_order": "none"}, "run_times": {"this_property": ["Our DFT code, r²SCAN single point with density of states (20 atoms, 100 k-points, 880-point k-mesh for the density of states): 44 s on 16 vCPUs (AMD EPYC)."]}}